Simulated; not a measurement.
{"title": "The residual resistivity of Zr2Si (CuAl2 type) with a long-range order of 0.74", "composition, at.%": {"Zr": 66.7, "Si": 33.3}, "the perfect crystal": "Zr2Si (CuAl2 type), I4/mcm (140)", "series": ["The residual resistivity of Zr2Si (CuAl2 type) as it loses its order", "The residual resistivity of silicides with a long-range order of about 0.75"], "method": "The Kubo–Greenwood formula, summed by our own script on the levels and velocities of plane-wave PAW DFT in VASP 6.6.1, in r²SCAN, PBEsol and LDA, all on structures that PBEsol relaxed at 400 eV on 2×2×2 k-points. Each method has one self-consistent run on each cell, on 8 other inequivalent k-points, at 400 eV, with a Gaussian smearing of 0.1 eV and the PBE PAW datasets Si and Zr_sv. The runs have no spin, and no moments were tried. A periodic cell conducts perfectly by itself, so each one's conductivity, as a mean over directions, was summed with an added scattering rate η of 0.1 to 0.5 eV (a Lorentzian's half width), and fitted to 1/(ρ + aη) + cη. The result is the cells' mean ρ, and the extrapolation is our own. The atoms are at rest, so it leaves out phonons, as well as grain boundaries, surfaces, spin–orbit coupling and localisation beyond the cell.", "structures found by": "Three supercells of different shapes each had 140 Zr and 70 Si sites. In each, 12 random atoms of each element swapped places. The long-range order is 1 less the shares of each element's sites that hold the other, so that 0 is random. Each cell was shaken and relaxed on the learned potential PET-MAD, and PBEsol then relaxed its atoms and its cell. The disorder is frozen in, and wasn't annealed. We didn't calculate whether the crystal would hold so much, or would hold it in this form, so a real film may instead have other defects, clusters or a second phase.", "our tests": "We compared about 680 of our results with about 3 defects for each 100 sites, in PBEsol, with the dilute limit by another method and program, which they needn't match exactly. In hosts with ample carriers, about 530 defects with no spin gave a median of 0.99 times that limit, with four fifths between 0.78 and 1.22 times, and all between 0.3 and 2.5. Another 70 weak scatterers, whose limit is under 5 µΩ·cm, gave 0.8 to 2.3 times, and 34 that were run with spin 0.2 to 1.9. In semimetals and other hosts with few carriers, 46 gave 0.1 to 3.3 times. That leaves out the cases that we call unresolved and ten whose guests lay in another place, and no larger amount was compared. The functionals share these errors, so their spread is no bound on them.", "lab check": "This method narrowly passed its lab check on crystals. r²SCAN (or PBEsol, for three with moments) was off by a factor of 1.32 on average, where our limit for passing is 1.35, against the measured residual resistivities of 21 crystals with 2 to 26% of vacancies or solutes. It gave 0.6 to 1.3 times the measured value, but 3.5 times for one nitride whose perfect crystal is unstable. It put in the right order all ten pairs that differ only in amount, and whose measured values differ by over 20%. None had interstitials or exchanged atoms, and none was of NiAl, TiN, Ru, Mo, Rh or Ir.", "results": {"r²SCAN": {"the residual resistivity, in µΩ·cm": 188, "the same from each cell alone, µΩ·cm": [195, 180, 189], "the same from η of 0.2 to 0.6 eV, µΩ·cm": 187, "the same for the perfect crystal, which should give zero, µΩ·cm": 9.2, "states at the Fermi level, per eV and atom": 0.6, "the perfect crystal's states there": 0.43, "energy over the perfect crystal, eV per atom": 0.254}, "PBEsol": {"the residual resistivity, in µΩ·cm": 177, "the same from each cell alone, µΩ·cm": [183, 170, 178], "the same from η of 0.2 to 0.6 eV, µΩ·cm": 176, "the same for the perfect crystal, which should give zero, µΩ·cm": 10.0, "states at the Fermi level, per eV and atom": 0.67, "the perfect crystal's states there": 0.51, "energy over the perfect crystal, eV per atom": 0.236}, "LDA": {"the residual resistivity, in µΩ·cm": 175, "the same from each cell alone, µΩ·cm": [180, 169, 176], "the same from η of 0.2 to 0.6 eV, µΩ·cm": 174, "the same for the perfect crystal, which should give zero, µΩ·cm": 10.0, "states at the Fermi level, per eV and atom": 0.68, "the perfect crystal's states there": 0.52, "energy over the perfect crystal, eV per atom": 0.233}}, "the methods' range, as % of their mean": 7, "each element's rough share of the states at the Fermi level within the atoms' spheres, in r²SCAN, %": {"Zr": 96, "Si": 4}, "the relaxed cells, in PBEsol": {"density, g/cm³": 6.07, "the perfect crystal's density, g/cm³": 6.17, "swelling over the perfect crystal with as many sites, % by volume (unsure by 0.5 points or more)": 1.6, "the largest principal strain of any cell against the perfect crystal, at equal volumes, % (unsure by up to 2 points)": 0.7, "rms move of the atoms from their sites, Å": 0.3, "shortest and typical distance from an atom of the first element to the nearest of the second, Å": {"Si–Si": [2.35, 2.58], "Si–Zr": [2.51, 2.73], "Zr–Zr": [2.64, 2.94]}}, "the first cell": {"vectors, Å": [[-13.19, -6.594, 5.242], [-6.617, 13.203, -5.278], [-3.33, -9.927, -13.231]], "atoms, Å": [["Si", -17.95, -6.15, -10.49], ["Si", -20.0, -6.72, -9.27], ["Si", -6.72, -0.04, -11.95], ["Si", -16.11, 1.34, -13.01], ["Si", -16.38, -3.21, -9.33], ["Si", -13.04, -0.1, -11.82], ["Si", -16.66, -9.76, -6.66], ["Si", -16.6, -9.91, -4.09], ["Si", -13.3, -6.57, -9.3], ["Si", -13.3, -6.58, -6.66], ["Si", -9.95, -3.36, -11.85], ["Si", -9.94, -3.37, -9.26], ["Si", -10.03, -9.79, -6.62], ["Si", -6.67, -6.67, -9.33], ["Si", -6.68, -6.65, -6.67], ["Si", -17.03, -0.86, -8.72], ["Si", -20.03, 0.14, -9.58], ["Si", -13.22, -0.02, -9.27], ["Si", -13.1, -0.06, -6.58], ["Si", -7.61, 3.7, -12.45], ["Si", -9.95, 3.26, -11.91], ["Si", -9.96, 3.24, -9.19], ["Si", -13.28, -6.61, -3.9], ["Si", -13.02, -6.86, -1.51], ["Si", -9.97, -3.37, -6.61], ["Si", -9.93, -3.35, -3.91], ["Si", -6.64, -0.1, -9.13], ["Si", -6.67, -0.14, -6.58], ["Si", -13.25, 6.57, -6.48], ["Si", -14.67, -7.4, 0.07], ["Si", -3.46, -3.56, -6.87], ["Si", -6.64, 6.45, -9.32], ["Si", -6.69, 6.54, -6.62], ["Si", -13.94, 2.13, -5.2], ["Si", -16.62, 3.27, -6.52], ["Si", -16.62, 3.27, -3.96], ["Si", -14.33, -3.69, 0.09], ["Si", -16.51, -3.18, -1.26], ["Si", -3.34, 3.39, -3.96], ["Si", -13.09, -0.06, -3.88], ["Si", -13.19, 0.07, -1.3], ["Si", -9.95, 3.23, -6.55], ["Si", -9.87, 3.21, -3.98], ["Si", -10.28, -5.17, -0.09], ["Si", -13.12, -6.34, 3.82], ["Si", -9.8, -3.16, -1.33], ["Si", -9.78, -3.12, 1.42], ["Si", -3.93, -0.11, -5.23], ["Si", -6.63, -0.08, -4.03], ["Si", -6.62, -0.01, -1.33], ["Si", -9.92, 9.96, -3.89], ["Si", -16.61, 3.2, -1.41], ["Si", -19.97, -6.73, -12.08], ["Si", -11.24, 5.87, -2.79], ["Si", -13.39, 6.55, -4.0], ["Si", -13.37, 6.6, -1.29], ["Si", -13.2, 0.11, 1.31], ["Si", -16.63, -9.73, -9.37], ["Si", -9.81, 3.19, -1.42], ["Si", -13.23, -6.64, -11.95], ["Si", -6.67, 6.56, -4.0], ["Si", -13.06, -13.18, -9.25], ["Si", -13.06, -13.11, -6.75], ["Si", -9.96, -9.87, -11.94], ["Si", -9.97, -9.77, -9.34], ["Si", -3.22, 3.24, -1.36], ["Si", -6.6, -6.65, -11.93], ["Si", -15.94, -11.81, -8.22], ["Si", -15.35, -13.41, -6.2], ["Si", -9.9, 3.26, -17.09], ["Zr", -18.74, -2.09, -10.5], ["Zr", -18.85, -4.44, -8.18], ["Zr", -17.67, -7.62, -7.99], ["Zr", -14.28, -2.44, -13.37], ["Zr", -15.4, -1.05, -10.84], ["Zr", -14.16, -4.32, -10.69], ["Zr", -16.83, -4.01, -11.73], ["Zr", -5.58, -8.88, -10.61], ["Zr", -10.99, 1.07, -15.84], ["Zr", -12.05, 2.21, -13.21], ["Zr", -10.99, -1.03, -13.22], ["Zr", -14.0, 0.23, -14.24], ["Zr", -15.54, -5.47, -7.97], ["Zr", -14.37, -8.79, -7.98], ["Zr", -15.52, -7.61, -5.27], ["Zr", -14.38, -10.87, -5.57], ["Zr", -12.16, -2.31, -10.53], ["Zr", -11.01, -5.61, -10.59], ["Zr", -12.2, -4.36, -7.92], ["Zr", -11.04, -7.61, -7.99], ["Zr", -8.89, 1.11, -13.25], ["Zr", -7.72, -2.29, -13.17], ["Zr", -8.9, -1.09, -10.55], ["Zr", -7.69, -4.41, -10.6], ["Zr", -8.93, -5.61, -7.97], ["Zr", -7.67, -8.96, -8.0], ["Zr", -8.93, -7.61, -5.44], ["Zr", -14.3, 2.08, -10.78], ["Zr", -16.37, 3.27, -9.21], ["Zr", -5.67, -2.26, -10.57], ["Zr", -4.39, -5.57, -10.67], ["Zr", -5.68, -4.43, -8.06], ["Zr", -4.52, -7.71, -7.91], ["Zr", -12.26, -8.81, -5.32], ["Zr", -17.63, 1.07, -10.6], ["Zr", -18.87, 2.28, -7.98], ["Zr", -19.3, -0.67, -7.23], ["Zr", -15.4, 0.97, -7.73], ["Zr", -14.21, -2.21, -7.91], ["Zr", -15.29, -0.92, -5.15], ["Zr", -14.17, -4.35, -5.26], ["Zr", -16.86, -2.73, -6.79], ["Zr", -16.41, -3.6, -3.91], ["Zr", -12.19, 4.21, -10.63], ["Zr", -10.92, 0.99, -10.52], ["Zr", -12.19, 2.2, -7.87], ["Zr", -10.97, -1.12, -7.93], ["Zr", -2.38, -5.69, -8.17], ["Zr", -8.88, 5.42, -10.63], ["Zr", -7.8, 2.02, -10.41], ["Zr", -12.14, -2.28, -5.21], ["Zr", -11.04, -5.57, -5.25], ["Zr", -12.09, -4.44, -2.4], ["Zr", -10.91, -7.72, -2.66], ["Zr", -8.91, 0.96, -7.87], ["Zr", -7.71, -2.35, -7.92], ["Zr", -8.87, -1.15, -5.27], ["Zr", -7.74, -4.42, -5.34], ["Zr", -19.0, -2.57, -5.04], ["Zr", -17.73, -5.65, -5.42], ["Zr", -5.54, 2.1, -7.72], ["Zr", -4.38, -1.1, -7.84], ["Zr", -5.65, -2.42, -5.32], ["Zr", -4.37, -5.63, -5.41], ["Zr", -5.53, -4.37, -2.61], ["Zr", -10.98, 5.44, -7.81], ["Zr", -6.63, -6.75, -3.92], ["Zr", -15.31, -5.62, -1.95], ["Zr", -14.4, -8.9, -2.65], ["Zr", -20.77, 1.85, -5.68], ["Zr", -2.85, -2.92, -4.46], ["Zr", -18.9, 4.16, -5.27], ["Zr", -17.58, 1.02, -5.23], ["Zr", -18.89, 2.19, -2.72], ["Zr", -17.57, -1.06, -2.68], ["Zr", -8.87, -5.52, -2.55], ["Zr", -14.26, 4.24, -7.55], ["Zr", -15.66, 5.63, -5.21], ["Zr", -15.41, 1.08, -2.74], ["Zr", -14.18, -2.23, -2.51], ["Zr", -15.44, -0.97, 0.01], ["Zr", -12.17, 4.29, -5.15], ["Zr", -10.9, 0.98, -5.26], ["Zr", -12.14, 2.23, -2.7], ["Zr", -10.93, -1.05, -2.6], ["Zr", -8.88, 7.51, -8.02], ["Zr", -7.73, 4.28, -7.88], ["Zr", -8.93, 5.49, -5.24], ["Zr", -7.68, 2.18, -5.31], ["Zr", -12.07, -2.18, 0.07], ["Zr", -12.03, -3.98, 2.9], ["Zr", -17.58, 5.5, -2.62], ["Zr", -12.64, -5.83, 0.81], ["Zr", -8.82, 0.99, -2.68], ["Zr", -7.62, -2.27, -2.64], ["Zr", -8.84, -0.99, 0.02], ["Zr", -7.63, -4.31, 0.05], ["Zr", -5.59, 4.35, -5.27], ["Zr", -5.47, 2.13, -2.75], ["Zr", -4.46, -1.01, -2.67], ["Zr", -2.2, 1.06, -3.03], ["Zr", -0.8, -1.93, -2.69], ["Zr", -2.16, -0.92, 0.01], ["Zr", -7.63, 8.82, -5.22], ["Zr", -9.76, 9.92, -6.7], ["Zr", -15.55, 7.7, -2.69], ["Zr", -14.34, 4.28, -2.69], ["Zr", -15.69, 5.51, -0.19], ["Zr", -14.27, 2.36, -0.01], ["Zr", -5.57, -2.2, 0.04], ["Zr", -11.04, 7.58, -5.15], ["Zr", -12.29, 8.71, -2.78], ["Zr", -11.94, 4.34, -0.34], ["Zr", -10.95, 1.07, 0.0], ["Zr", -15.56, -7.49, -10.67], ["Zr", -14.33, -10.9, -10.52], ["Zr", -9.03, 7.66, -2.69], ["Zr", -7.58, 4.19, -2.74], ["Zr", -12.22, -4.47, -13.27], ["Zr", -7.63, 2.25, -0.04], ["Zr", -18.81, 4.42, -0.07], ["Zr", -17.62, 0.98, -0.09], ["Zr", -8.95, -1.06, -15.95], ["Zr", -4.37, 5.52, -2.66], ["Zr", -10.06, -3.37, -14.53], ["Zr", -12.23, -8.83, -10.61], ["Zr", -10.84, -12.11, -10.51], ["Zr", -12.17, -10.85, -8.02], ["Zr", -17.46, -1.02, -13.25], ["Zr", -8.83, -5.66, -13.22], ["Zr", -4.35, 1.06, -0.05], ["Zr", -8.87, -7.65, -10.65], ["Zr", -7.67, -10.77, -10.72], ["Zr", -18.86, -8.86, -10.67], ["Zr", -14.27, -2.13, 2.63], ["Zr", -5.63, -4.35, -13.25], ["Zr", -4.27, -7.59, -13.17], ["Zr", -20.88, -2.2, -13.07], ["Zr", -20.75, -4.5, -10.75], ["Zr", -8.84, 4.42, -14.73]]}, "run_times": ["relaxations with the learned potential PET-MAD, and not DFT, 4 runs (210 atoms): 58 to 1,229 s each on 4 vCPUs (AMD EPYC).", "PBEsol relaxation, in VASP, 8 runs (210 atoms): 860 to 17,731 s each on 32 vCPUs (AMD EPYC).", "r²SCAN single point with optical matrix elements, in VASP, 6 runs (210 atoms): 3,179 to 9,775 s each on 32 vCPUs (AMD EPYC).", "PBEsol single point with optical matrix elements, in VASP, 6 runs (210 atoms): 2,322 to 5,304 s each on 32 vCPUs (AMD EPYC).", "LDA single point with optical matrix elements, in VASP, 6 runs (210 atoms): 2,732 to 6,166 s each on 32 vCPUs (AMD EPYC)."]}